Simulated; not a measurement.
{"material": "amorphous Ta₀.₈La₀.₂O₁.₉₇N₀.₂₂ on monolayer WSe₂", "family": "amorphous insulators on monolayer channels", "design": {"channel": "WSe2", "host": "Ta", "guest": "La", "share": 0.2, "nitrogen": 0.1}, "what": "one periodic stack of amorphous Ta₀.₈La₀.₂O₁.₉₇N₀.₂₂ and monolayer WSe₂, with two interfaces", "formula": "La7Ta29W12H8N8O75Se24", "method": "A stack is periodic, with one perfect trigonal prismatic sheet of 12 formula units between the two faces of a film of the insulator. The film was melted and quenched alone by the learned potential PET-MAD, with every mass set to 25 u, and four hydrogens on each face, which extra anions balance (two H₂O in an oxide). Restraints kept it within 21 Å, the anions apart, and each hydrogen on an anion near its face. That potential, with D3's dispersion, laid the sheet on the film and set the stack's height. Then r²SCAN+rVV10 relaxed its atoms for up to about eight steps at Γ, and r²SCAN at one other k-point lined up the sheet and the film's middle by the potentials at their atoms. The insulator's edges are medians over 6 cells of the glass alone, which PET-MAD quenched and r²SCAN relaxed. They are from PBE0 with 1/ε∞ of exact exchange, in one snapshot of PET-MAD's zero-point and 300 K vibrations. The sheet is cut from the 2H crystal, as r²SCAN+rVV10 relaxes that. Its edges are the free sheet's in HSE06, each moved as spin–orbit coupling moves r²SCAN's. The code is our DFT code, but for the crystal, the spin–orbit shifts and the glass's ε∞, which are VASP's.", "check_against_measurements": {"summary": "This method failed its check, against 20 barriers for holes by photoemission on MoS₂ and WS₂ of one or more layers. A change of insulator was 1.31 eV off (root mean square), where 0.5 was allowed and predicting no change gives 1.28. The values were 1.0 eV off, and the worst, one each of TiO₂ and ZnO, 2.5 eV. Three changes of channel on silica were 0.95 eV off, against 0.57. Six conduction edges by internal photoemission were from 0.4 eV too low to 1.4 eV too high. These figures are from before hydrogen was tethered to the anions in the melt. The channel's gap, which the barrier for electrons subtracts, is unchecked, as are the density, the permittivity and the bonds.", "properties": {}}, "caveats": ["The barriers rest on the dipoles of the film's faces, which the potential and the assumed amount of hydrogen set, and the standard errors leave that out. The potential feels no long-range field, and nothing keeps a film unpolarised. So a stack's barriers are for the film's middle, between faces whose own can differ by 2 eV. An insulator that is grown on a sheet may meet it quite differently, and its screening of the sheet's gap isn't included.", "A stack has a gap if r²SCAN gives it over 0.3 eV at its one k-point. The others are averaged in, and the mean is unsound if they are the majority.", "By our own rule, a cell is partly crystallised if its cations' strongest Bragg peak is over half a perfect crystal's. Glassy ones have 0.15 to 0.4 of it, and some lie between.", "The hybrid's gaps of these glasses can miss those of real films by about 2 eV either way. Silica's is 9.9 eV against a measured 8.9 (Afanas'ev and Stesmans, 2000).", "The quick quench leaves defects in some films, such as molecules of water, or silicon with under four anions."], "this_stack": {"electron_barrier_ev": 1.03, "hole_barrier_ev": 2.104, "r2scan_gap_at_one_k_point_ev": 2.313}, "mean_of_all_stacks": {"electron_barrier_ev": 0.647, "hole_barrier_ev": 2.483, "percent_with_a_gap": 100.0}, "partly_crystallised": false, "strongest_bragg_peak_of_the_cations": 0.216, "closest_pair_across_without_hydrogen": {"atoms": "Se–O", "angstrom": 3.12}, "hydrogens_on_no_anion": 0, "oxygens_with_two_or_more_hydrogens": 2, "quench_ps": 13.8, "structure_from_learned_potential": {"lattice_angstrom": [[11.424, 0.0, 0.0], [-5.712, 9.894, 0.0], [0.0, 0.0, 26.543]], "sites_fractional": [["W", 0.1502, 0.6587, 0.0538], ["Se", 0.8162, 0.3252, 0.9909], ["Se", 0.8167, 0.3253, 0.1164], ["W", 0.3169, 0.9917, 0.0536], ["Se", 0.9839, 0.6583, 0.991], ["Se", 0.9834, 0.6585, 0.1165], ["W", 0.1502, 0.1585, 0.0533], ["Se", 0.817, 0.8247, 0.9911], ["Se", 0.8172, 0.8255, 0.1163], ["W", 0.3165, 0.4912, 0.0539], ["Se", 0.9829, 0.1581, 0.9908], ["Se", 0.9824, 0.1578, 0.1152], ["W", 0.483, 0.8253, 0.0543], ["Se", 0.1504, 0.4919, 0.9911], ["Se", 0.1495, 0.4908, 0.1163], ["W", 0.4841, 0.3254, 0.0533], ["Se", 0.1504, 0.9917, 0.9909], ["Se", 0.1501, 0.9925, 0.1158], ["W", 0.6506, 0.6582, 0.0539], ["Se", 0.317, 0.3254, 0.9908], ["Se", 0.3173, 0.3246, 0.1157], ["W", 0.8161, 0.9912, 0.0534], ["Se", 0.4828, 0.6576, 0.9921], ["Se", 0.4834, 0.658, 0.1166], ["W", 0.6496, 0.1591, 0.0539], ["Se", 0.3172, 0.8249, 0.9911], ["Se", 0.3164, 0.8254, 0.1167], ["W", 0.8166, 0.4919, 0.0536], ["Se", 0.4835, 0.1583, 0.9908], ["Se", 0.4829, 0.1587, 0.1164], ["W", 0.9837, 0.8248, 0.0536], ["Se", 0.6507, 0.4923, 0.9908], ["Se", 0.6499, 0.4914, 0.1164], ["W", 0.9827, 0.325, 0.0534], ["Se", 0.6495, 0.9929, 0.9918], ["Se", 0.6504, 0.9924, 0.1165], ["Ta", 0.6216, 0.0784, 0.6822], ["O", 0.9591, 0.051, 0.2857], ["N", 0.064, 0.3528, 0.6407], ["Ta", 0.5317, 0.1733, 0.5078], ["Ta", 0.0901, 0.9429, 0.7725], ["O", 0.1006, 0.2934, 0.428], ["Ta", 0.3127, 0.1895, 0.6735], ["Ta", 0.4284, 0.43, 0.5625], ["O", 0.4728, 0.2781, 0.5369], ["O", 0.544, 0.9288, 0.4389], ["Ta", 0.1994, 0.8238, 0.5237], ["O", 0.3271, 0.8394, 0.5783], ["Ta", 0.2557, 0.4781, 0.6732], ["O", 0.511, 0.5904, 0.5168], ["O", 0.8668, 0.7809, 0.599], ["O", 0.2431, 0.9376, 0.8072], ["Ta", 0.7102, 0.7041, 0.5527], ["O", 0.6025, 0.5558, 0.7877], ["N", 0.2537, 0.9987, 0.6501], ["O", 0.9579, 0.0158, 0.4011], ["O", 0.97, 0.3829, 0.5508], ["O", 0.8492, 0.2333, 0.4586], ["O", 0.5396, 0.0121, 0.8434], ["O", 0.7307, 0.3254, 0.5167], ["O", 0.5486, 0.0784, 0.3508], ["O", 0.996, 0.169, 0.7278], ["O", 0.7603, 0.818, 0.4982], ["O", 0.3734, 0.0014, 0.5047], ["O", 0.3507, 0.4961, 0.6064], ["O", 0.6322, 0.0788, 0.5297], ["O", 0.444, 0.694, 0.379], ["O", 0.274, 0.7217, 0.4805], ["O", 0.2873, 0.3582, 0.5117], ["O", 0.9988, 0.6863, 0.3786], ["O", 0.1214, 0.9182, 0.5593], ["La", 0.5029, 0.8392, 0.5219], ["O", 0.1432, 0.9852, 0.2394], ["O", 0.1676, 0.2989, 0.8195], ["O", 0.9453, 0.7525, 0.7877], ["O", 0.236, 0.1078, 0.7397], ["O", 0.8036, 0.6127, 0.505], ["O", 0.0232, 0.0288, 0.8068], ["O", 0.6135, 0.5178, 0.5903], ["O", 0.4549, 0.2187, 0.8214], ["O", 0.5502, 0.339, 0.34], ["O", 0.966, 0.5042, 0.4557], ["O", 0.3401, 0.3404, 0.3928], ["Ta", 0.993, 0.216, 0.7951], ["La", 0.1358, 0.1358, 0.5413], ["N", 0.6195, 0.784, 0.5903], ["O", 0.27, 0.3301, 0.6995], ["O", 0.5116, 0.5528, 0.3067], ["O", 0.0759, 0.7418, 0.6383], ["O", 0.9641, 0.3603, 0.7931], ["O", 0.735, 0.8308, 0.7918], ["O", 0.7313, 0.9775, 0.6809], ["Ta", 0.3909, 0.3668, 0.3211], ["Ta", 0.6563, 0.917, 0.823], ["O", 0.9339, 0.1174, 0.5216], ["Ta", 0.1305, 0.6822, 0.4147], ["O", 0.857, 0.4993, 0.5917], ["Ta", 0.9569, 0.3403, 0.4079], ["Ta", 0.4851, 0.885, 0.3753], ["Ta", 0.6204, 0.2517, 0.375], ["O", 0.0049, 0.8885, 0.7045], ["O", 0.023, 0.0644, 0.6306], ["O", 0.1832, 0.103, 0.3424], ["Ta", 0.6128, 0.7073, 0.3506], ["O", 0.3992, 0.8531, 0.2914], ["Ta", 0.8344, 0.1979, 0.5345], ["O", 0.8152, 0.0876, 0.8251], ["O", 0.2342, 0.785, 0.7211], ["O", 0.2168, 0.3313, 0.3055], ["Ta", 0.158, 0.1432, 0.2702], ["Ta", 0.0316, 0.5075, 0.6141], ["Ta", 0.276, 0.8438, 0.6484], ["O", 0.5267, 0.0837, 0.7414], ["La", 0.0083, 0.5596, 0.7531], ["Ta", 0.033, 0.8869, 0.6343], ["O", 0.4827, 0.2929, 0.6974], ["O", 0.1877, 0.0925, 0.4577], ["N", 0.6189, 0.8186, 0.8869], ["O", 0.2892, 0.814, 0.3808], ["O", 0.6341, 0.6378, 0.4091], ["O", 0.7911, 0.5425, 0.7301], ["O", 0.4871, 0.8128, 0.7844], ["O", 0.5465, 0.2258, 0.4391], ["Ta", 0.7584, 0.6775, 0.7569], ["Ta", 0.9355, 0.171, 0.6599], ["O", 0.1362, 0.2303, 0.2125], ["Ta", 0.8807, 0.5062, 0.5184], ["O", 0.5859, 0.1702, 0.6349], ["O", 0.8996, 0.1926, 0.3588], ["O", 0.3962, 0.5219, 0.8568], ["La", 0.8782, 0.7731, 0.4297], ["La", 0.381, 0.3643, 0.7853], ["O", 0.8089, 0.8072, 0.3437], ["O", 0.7119, 0.7229, 0.6937], ["O", 0.0912, 0.7933, 0.4643], ["Ta", 0.1531, 0.1656, 0.4044], ["O", 0.8154, 0.1441, 0.6035], ["O", 0.2132, 0.6222, 0.6366], ["Ta", 0.3676, 0.7252, 0.7311], ["N", 0.2164, 0.5418, 0.7368], ["O", 0.1326, 0.5167, 0.3947], ["O", 0.8075, 0.3569, 0.3741], ["O", 0.3131, 0.2549, 0.6067], ["O", 0.8013, 0.2158, 0.6961], ["La", 0.3271, 0.5074, 0.4447], ["O", 0.0706, 0.6411, 0.5484], ["N", 0.469, 0.8745, 0.6712], ["N", 0.6529, 0.9041, 0.3399], ["Ta", 0.6068, 0.7924, 0.6605], ["Ta", 0.8519, 0.0094, 0.343], ["O", 0.3584, 0.2399, 0.2691], ["La", 0.7002, 0.4186, 0.6554], ["Ta", 0.4347, 0.0573, 0.8036], ["O", 0.942, 0.4817, 0.6748], ["N", 0.445, 0.6372, 0.6901], ["H", 0.0607, 0.9037, 0.2315], ["H", 0.3099, 0.8416, 0.2958], ["H", 0.1476, 0.3193, 0.2151], ["H", 0.449, 0.9341, 0.2717], ["H", 0.5803, 0.8465, 0.9159], ["H", 0.3062, 0.5004, 0.8661], ["H", 0.6734, 0.7774, 0.9003], ["H", 0.4587, 0.6169, 0.8638]]}, "structure_after_r2scan": {"lattice_angstrom": [[11.424, 0.0, 0.0], [-5.712, 9.894, 0.0], [0.0, 0.0, 26.543]], "sites_fractional": [["W", 0.1338, 0.6497, 0.0494], ["Se", 0.7997, 0.3165, 0.9862], ["Se", 0.8005, 0.3167, 0.1123], ["W", 0.3003, 0.9832, 0.0492], ["Se", 0.9675, 0.6498, 0.9864], ["Se", 0.9672, 0.6498, 0.1123], ["W", 0.1334, 0.1498, 0.0489], ["Se", 0.8012, 0.8161, 0.9869], ["Se", 0.8008, 0.8168, 0.1122], ["W", 0.2997, 0.4818, 0.0495], ["Se", 0.9664, 0.1493, 0.9858], ["Se", 0.9663, 0.1491, 0.1118], ["W", 0.4664, 0.8162, 0.0498], ["Se", 0.1336, 0.4827, 0.9864], ["Se", 0.1328, 0.4819, 0.1122], ["W", 0.4669, 0.3164, 0.0489], ["Se", 0.1339, 0.9831, 0.9861], ["Se", 0.1339, 0.984, 0.112], ["W", 0.6337, 0.6494, 0.0496], ["Se", 0.3001, 0.3163, 0.9859], ["Se", 0.3006, 0.3156, 0.112], ["W", 0.8003, 0.9832, 0.0492], ["Se", 0.4657, 0.6483, 0.9873], ["Se", 0.4665, 0.649, 0.1125], ["W", 0.6332, 0.1508, 0.0495], ["Se", 0.3004, 0.8162, 0.9864], ["Se", 0.2999, 0.8167, 0.1124], ["W", 0.8004, 0.4832, 0.0493], ["Se", 0.4668, 0.1497, 0.9861], ["Se", 0.4663, 0.1501, 0.1123], ["W", 0.9679, 0.8166, 0.0493], ["Se", 0.6339, 0.4834, 0.9862], ["Se", 0.6334, 0.4825, 0.1122], ["W", 0.9661, 0.3156, 0.049], ["Se", 0.6332, 0.9846, 0.9873], ["Se", 0.6338, 0.9837, 0.1124], ["Ta", 0.6283, 0.0839, 0.6827], ["O", 0.9626, 0.0518, 0.2873], ["N", 0.0697, 0.3574, 0.6432], ["Ta", 0.5382, 0.178, 0.5102], ["Ta", 0.0978, 0.9468, 0.7745], ["O", 0.1025, 0.2941, 0.4289], ["Ta", 0.3162, 0.1917, 0.6745], ["Ta", 0.4326, 0.4351, 0.5637], ["O", 0.4785, 0.285, 0.5374], ["O", 0.5443, 0.9266, 0.4409], ["Ta", 0.2046, 0.8289, 0.5242], ["O", 0.3283, 0.8385, 0.5791], ["Ta", 0.2607, 0.4817, 0.6749], ["O", 0.5155, 0.5978, 0.5184], ["O", 0.8725, 0.7859, 0.5995], ["O", 0.2508, 0.9425, 0.8092], ["Ta", 0.7161, 0.7092, 0.554], ["O", 0.6125, 0.5647, 0.7897], ["N", 0.2572, 0.0009, 0.6506], ["O", 0.967, 0.0151, 0.4016], ["O", 0.9753, 0.3869, 0.5537], ["O", 0.8552, 0.2381, 0.4615], ["O", 0.5509, 0.0186, 0.844], ["O", 0.7359, 0.3275, 0.521], ["O", 0.5474, 0.0744, 0.3526], ["O", 0.0, 0.1715, 0.7305], ["O", 0.7674, 0.8218, 0.499], ["O", 0.3775, 0.0049, 0.5073], ["O", 0.3547, 0.5004, 0.6079], ["O", 0.6372, 0.0799, 0.5313], ["O", 0.4457, 0.6925, 0.3796], ["O", 0.275, 0.7229, 0.4809], ["O", 0.291, 0.363, 0.5132], ["O", 0.0002, 0.6859, 0.3795], ["O", 0.1253, 0.921, 0.5601], ["La", 0.5068, 0.8407, 0.5242], ["O", 0.145, 0.9882, 0.2387], ["O", 0.1757, 0.3008, 0.8214], ["O", 0.9504, 0.7576, 0.7905], ["O", 0.2402, 0.1116, 0.7409], ["O", 0.8067, 0.6136, 0.5068], ["O", 0.031, 0.0319, 0.8096], ["O", 0.6184, 0.5233, 0.5911], ["O", 0.4652, 0.224, 0.8216], ["O", 0.5439, 0.3317, 0.3416], ["O", 0.9684, 0.5053, 0.4574], ["O", 0.3421, 0.3475, 0.3933], ["Ta", 1.0, 0.2168, 0.7982], ["La", 0.1415, 0.139, 0.5427], ["N", 0.628, 0.7918, 0.5917], ["O", 0.2758, 0.3345, 0.7006], ["O", 0.5151, 0.5521, 0.3069], ["O", 0.0797, 0.7446, 0.6398], ["O", 0.9713, 0.3616, 0.796], ["O", 0.7394, 0.8415, 0.7878], ["O", 0.736, 0.9806, 0.6823], ["Ta", 0.3908, 0.3665, 0.3208], ["Ta", 0.6622, 0.9235, 0.8237], ["O", 0.9374, 0.1199, 0.5249], ["Ta", 0.1336, 0.6846, 0.4156], ["O", 0.8623, 0.5049, 0.594], ["Ta", 0.9586, 0.3411, 0.4095], ["Ta", 0.4882, 0.885, 0.3768], ["Ta", 0.6204, 0.249, 0.3757], ["O", 0.009, 0.8891, 0.7067], ["O", 0.0293, 0.0693, 0.6332], ["O", 0.1953, 0.1157, 0.3418], ["Ta", 0.6139, 0.7044, 0.352], ["O", 0.408, 0.8449, 0.2917], ["Ta", 0.8382, 0.2011, 0.5374], ["O", 0.8255, 0.09, 0.83], ["O", 0.2387, 0.7894, 0.7223], ["O", 0.2174, 0.3342, 0.3053], ["Ta", 0.16, 0.1467, 0.2689], ["Ta", 0.0351, 0.5121, 0.6165], ["Ta", 0.2837, 0.8461, 0.6498], ["O", 0.5311, 0.0869, 0.7417], ["La", 0.01, 0.56, 0.7566], ["Ta", 0.0386, 0.8887, 0.6361], ["O", 0.4863, 0.2966, 0.6984], ["O", 0.1993, 0.1017, 0.4585], ["N", 0.6245, 0.8109, 0.8838], ["O", 0.2912, 0.814, 0.3809], ["O", 0.6341, 0.6355, 0.4107], ["O", 0.7982, 0.5491, 0.7321], ["O", 0.4862, 0.8131, 0.7877], ["O", 0.5549, 0.2255, 0.4414], ["Ta", 0.7664, 0.6866, 0.7583], ["Ta", 0.9417, 0.1746, 0.6623], ["O", 0.1305, 0.2315, 0.2122], ["Ta", 0.8872, 0.5105, 0.5206], ["O", 0.5931, 0.1784, 0.636], ["O", 0.9019, 0.1892, 0.3616], ["O", 0.404, 0.529, 0.8563], ["La", 0.8783, 0.7709, 0.4302], ["La", 0.3884, 0.3682, 0.7867], ["O", 0.8103, 0.8055, 0.3449], ["O", 0.7163, 0.7221, 0.6933], ["O", 0.0934, 0.7956, 0.4652], ["Ta", 0.1597, 0.1705, 0.4051], ["O", 0.8191, 0.1506, 0.607], ["O", 0.2182, 0.6274, 0.6392], ["Ta", 0.3714, 0.7283, 0.7331], ["N", 0.2228, 0.5453, 0.7394], ["O", 0.1335, 0.5178, 0.3962], ["O", 0.8082, 0.3521, 0.3745], ["O", 0.3187, 0.2594, 0.6075], ["O", 0.8062, 0.2187, 0.6993], ["La", 0.3294, 0.5119, 0.4461], ["O", 0.0742, 0.6445, 0.5494], ["N", 0.4734, 0.8789, 0.6718], ["N", 0.6567, 0.9035, 0.3433], ["Ta", 0.614, 0.7962, 0.6618], ["Ta", 0.8566, 0.0082, 0.3449], ["O", 0.3592, 0.245, 0.2666], ["La", 0.7053, 0.4268, 0.6577], ["Ta", 0.4429, 0.0616, 0.8045], ["O", 0.946, 0.4848, 0.6773], ["N", 0.4489, 0.6426, 0.6909], ["H", 0.0659, 0.9007, 0.2352], ["H", 0.3189, 0.835, 0.2937], ["H", 0.1382, 0.3191, 0.2148], ["H", 0.4606, 0.9216, 0.2702], ["H", 0.5906, 0.8384, 0.9144], ["H", 0.3161, 0.5106, 0.8675], ["H", 0.686, 0.7755, 0.8948], ["H", 0.4702, 0.6236, 0.8632]]}, "definitions": "The barrier for holes is the channel's valence edge less the insulator's, and that for electrons is the insulator's conduction edge less the channel's. By our own rule, the glass's valence edge passes over one filled level for every 20 anions, which in oxides usually puts it 0.2 to 0.7 eV under the highest, and with nitrogen can put it further. Its conduction edge passes over up to as many empty levels that are spread over fewer than ten atoms.", "run_times": ["r²SCAN and HSE06 on the channel in our DFT code, 2 runs (3 to 12 atoms): 24 to 45 s each on 16 vCPUs (AMD EPYC, Intel Xeon).", "melt, quench and vibrations of the glass with PET-MAD, 6 runs (96 atoms): 2,032 to 2,554 s each on 4 vCPUs (AMD EPYC).", "r²SCAN relaxation of the glass in our DFT code, 6 runs (96 atoms): 201 to 747 s each on 16 vCPUs (AMD EPYC, Intel Xeon).", "levels of the glass in our DFT code, once with HSE06 and twice with dielectric-dependent PBE0, 6 runs (96 atoms): 239 to 379 s each on 16 vCPUs (AMD EPYC, Intel Xeon).", "melt and quench of the film with PET-MAD, 16 runs (127 atoms): 1,803 to 2,802 s each on 4 vCPUs (AMD EPYC).", "relaxation of the sheet on the film with PET-MAD and D3, 16 runs (163 atoms): 360 to 1,049 s each on 4 vCPUs (AMD EPYC).", "r²SCAN+rVV10 relaxation of the stack in our DFT code, 16 runs (163 atoms): 88 to 225 s each on 16 vCPUs (AMD EPYC, Intel Xeon)."]}